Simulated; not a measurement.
{"formula": "K2ReBr4F2", "space_group": "C2/m", "property": "magnetic ground state among collinear orders", "method": {"name": "r²SCAN+rVV10", "program": "dft", "known_error": "On insulators without a U in our tests, it told rightly whether a magnet has a net moment or is an antiferromagnet in 124 of 135, missed measured ordered moments by 0.4 μB on average, and gave an order to 9 of 22 that really have none. Its competing phases and elements may have used any of our builds. Put on one zero, their energies agreed within 0.13 meV per atom in nine of ten, but about one magnetic run in fifty ended in another state."}, "notes": ["The moments are spins alone, and a site's is that within a sphere whose radius is about 0.4 of its atom's shortest bond. That holds only a third to three quarters of a 4d or 5d ion's spin.", "The values with spin–orbit coupling rest on a further run, with no atom moved and the spins started along c. All the others leave it out.", "Without a U, the gap in r²SCAN+rVV10 of a compound with moments on an open d shell can be several times too narrow.", "With spin–orbit coupling a gap in r²SCAN+rVV10 is usually too narrow, so it needn't be nearer the real one than the gap without.", "The magnetic orders were compared without spin–orbit coupling, which is strong on Re, and can change which is lowest."], "caution": "Some of these results are doubtful; see the notes after them.", "values": {"magnetic_order": "antiferromagnetic", "kind_of_order_is_decided_in_this_method": true, "net_moment_μB_per_formula_unit": 0.0, "site_moments_μB": {"Re": [1.37, -1.37], "F": [0.1, -0.1]}, "with_spin_orbit": {"sizes_of_spin_moments_μB": {"Re": 1.34}}, "without_it_on_the_same_k_points": {"sizes_of_spin_moments_μB": {"Re": 1.37}}, "list_of_orders": [{"order": "the ground state's order (spins opposed in half of the Re–Re pairs at 6.79 Å, half at 6.83 Å and all at 7.14 Å)", "energy_meV_per_magnetic_atom": -10.2}, {"order": "spins opposed in half of the Re–Re pairs at 6.79 Å, half at 6.83 Å and none at 7.14 Å", "energy_meV_per_magnetic_atom": -6.4}, {"order": "spins opposed in none of the Re–Re pairs at 6.79 Å, all at 6.83 Å and all at 7.14 Å", "energy_meV_per_magnetic_atom": -5.6}, {"order": "spins opposed in all of the Re–Re pairs at 6.79 Å, none at 6.83 Å and all at 7.14 Å", "energy_meV_per_magnetic_atom": -4.9}, {"order": "parallel spins", "energy_meV_per_magnetic_atom": 0}]}, "structure": {"cell": {"a": 11.483, "b": 7.237, "c": 7.136, "beta": 127.9}, "sites": [["K", "4i", 0.2517, 0, 0.8116], ["Re", "2a", 0, 0, 0], ["Br", "8j", 0.037, 0.2459, 0.2817], ["F", "4i", 0.2098, 0, 0.1425]], "relaxed_in": "r²SCAN+rVV10", "starting_structure": "a calculated one from the Alexandria database"}, "ground_state": {"method": "r²SCAN+rVV10", "program": "dft", "energy_above_hull_meV_per_atom": 33}, "notes_on_the_results": {"notes": ["By their coarse meshes of k-points, the list's energies can be several meV off.", "Spins are opposed in half of the Re–Re pairs at 6.79 Å and in half at 6.83 Å. The spins form alternating (1 1 −1) layers, 5.1 Å apart. With its spins parallel, the net moment is 3.00 μB per formula unit, which counts the spin outside the spheres too.", "This is the lowest state found from 11 collinear starts. The list's distances and energies, per Re, are from rougher runs with fewer k-points, on the structure relaxed from parallel spins. With the full k-points, and relaxed only where that promised a gain, this state lies 10.3 meV per Re below parallel spins. Relaxing this order promised next to no gain, so its structure is the one to which the parallel start relaxed. The list leaves out further states, from −2.2 up."]}}